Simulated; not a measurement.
{"formula": "Nb4Co5As5", "space_group": "I-4", "property": "Bader charges", "method": {"name": "r²SCAN, with Bader's analysis of the density", "program": "our DFT code", "known_error": "In our tests on over 100 crystals, our DFT code's and VASP's mean charges of an element differed by 0.01 e in the median, and by about 0.3 e at most, in perchlorates, where our DFT code's match a calculation with all the electrons."}, "notes": ["Sites are numbered by element in the order of the structure's list, and are given only where an element's atoms differ by 0.05 e or more.", "A Bader charge is not an oxidation state: in a salt it's usually smaller, and in an alloy it also counts how the atoms share the space.", "Our own script averages the atoms' charges, and gives any maximum of the density on a bond between two like atoms of a non-metal or metalloid to those atoms.", "The remaining notes are on the crystal's structure and ground state.", "The gap in r²SCAN is typically 20 to 30% too narrow, by our tests."], "values": {"mean_charges_e": {"Nb": 1.31, "Co": -0.41, "As": -0.64}, "charges_of_unlike_sites_e": {"Co1": -0.57, "Co2": -0.37, "As1": -0.68, "As2": -0.63}, "mean_basin_volumes_Å3": {"Nb": 13.7, "Co": 13.0, "As": 20.4}}, "structure": {"cell": {"a": 8.86, "c": 5.655}, "sites": [["Nb", "8g", 0.098, 0.2004, 0.2522], ["Co", "2a", 0, 0, 0], ["Co", "8g", 0.106, 0.7093, 0.4871], ["As", "2c", 0, 0.5, 0.25], ["As", "8g", 0.0944, 0.2127, 0.7516]], "relaxed_in": "r²SCAN", "starting_structure": "a calculated one from the Open Quantum Materials Database"}, "ground_state": {"method": "r²SCAN", "program": "our DFT code", "energy_above_hull_meV_per_atom": 0, "magnetic_order": "none"}, "run_times": {"this_property": ["Our DFT code, r²SCAN single point with Bader charges (14 atoms, 180 k-points): 61 s on 4 vCPUs (AMD EPYC)."]}}